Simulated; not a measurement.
{"formula": "La3AgSiSe7", "space_group": "P6_3", "property": "point defect", "of": {"defect": "N on Se's site", "site": ["Se", "6c", 0.1125, 0.5884, 0.7249]}, "method": {"name": "r²SCAN supercell at one k-point, searched from several starting structures in PBEsol, corrected for its size, and set against HSE06's band edges", "program": "VASP 6.6.1, with our DFT code for the band edges and the permittivity, and pydefect 0.10.1 for the correction", "known_error": "Twenty-four acceptors' levels were 0.26 eV from measured ones on average, and mostly too deep; formation energies were 0.5 eV off for Schottky and Frenkel pairs, nearly all in halides, and a like calculation of neutral oxygen vacancies was 0.8 eV off."}, "notes": ["N₂ is taken as no richer than at 1000 K and 1 bar, and all else is at 0 K.", "The remaining notes are on the crystal's structure and ground state.", "r²SCAN puts Cu's and Ag's filled d levels too high, so such a compound's gap is typically 0.6 to 1.1 eV too narrow, and can close."], "caution": "Some of these results are doubtful; see the notes after them.", "structure": {"cell": {"a": 10.9, "c": 6.103}, "sites": [["Ag", "2a", 0, 0, 0], ["La", "6c", 0.1247, 0.3578, 0.4606], ["Si", "2b", "1/3", "2/3", 0.8696], ["Se", "2b", "1/3", "2/3", 0.2381], ["Se", "6c", 0.0916, 0.266, 0.9745], ["Se", "6c", 0.1125, 0.5884, 0.7249]], "relaxed_in": "r²SCAN", "starting_structure": "a measured one from the Crystallography Open Database"}, "values": {"host_band_gap_eV": 2.36, "stable_charges": [1, -1], "further_charges_may_be_stable": true, "transition_levels": [{"charges": "+1/-1", "above_valence_band_eV": 0.34, "below_conduction_band_eV": 2.02}], "formation_energy_with_fermi_level_at_valence_band_top_eV": {"+3": 2.95, "+2": 3.09, "+1": 2.8, "-1": 3.48}, "formation_energy_with_fermi_level_in_mid_gap_eV": 2.3, "growth_for_these_energies": {"favours_the_defect": "most", "chemical_potentials_from_elements_at_0_K_eV": {"N": -1.18, "Se": -0.42}, "in_equilibrium_with": ["solid LaAgSe₂ (structure by analogy)", "solid La₂Se₃ (structure by analogy)", "solid La₁₀Se₁₉ from the Materials Project", "solid Si₃N₄ from the Materials Project"]}}, "ground_state": {"method": "r²SCAN", "program": "our DFT code", "energy_above_hull_meV_per_atom": 0, "magnetic_order": "none"}, "notes_on_the_results": {"notes": ["Charges from +3 to −1 were calculated, in a supercell of 48 atoms whose images lie 10.9 Å apart. There, at one mean-value k-point, away from Γ, VASP relaxed 17 defect structures with PBEsol, and then, with r²SCAN, the best at each charge that the defect held. A relaxation stops, often at its first step in the second functional, once it is predicted to gain under 4 meV more in the first or 8 meV in the second, and that gain is counted. One that runs out of steps may have up to 50 meV left. The size correction (after Kumagai and Oba) uses a static permittivity of 15.5 to 16.1 by axis. Of three sites it is on the one that is lowest at a charge of −1, by 0.28 and 1.44 eV in PBEsol. Its other charges were started only there, and on another site its levels may differ.", "Aligned by the mean electrostatic potential, HSE06's valence-band top lies 0.27 eV below r²SCAN's, and its conduction-band bottom 0.13 eV above r²SCAN's, whose gap is 1.96 eV with the supercell's settings. Unless it is said below, a deep level stays put while those edges move, so its depth changes by that edge's shift.", "The level (+1/−1) is where those two charges cross, but the charge 0 may be stable between them, since the search for a trapped hole found only one that has at most a quarter of its orbital on any one atom, and whose depth this method can't give. Such a carrier can still be a small polaron that one atom shares with its neighbours. By r²SCAN or r²SCAN+rVV10, with the self-interaction taken out, most that we examined had over two thirds of their orbital on seven atoms. The charge of +1 may not be stable at all, since the state at a charge of 0 may lie lower.", "At a charge of −1, it has 1 Si at 1.69 Å and 2 La at 2.36 to 2.43 Å, where Se had 1 Si at 2.29 Å and 3 La at 3.05 to 3.26 Å (of which 1 La is now 4.07 Å away), and lies 0.7 Å off the site. At a charge of +1, it has 1 Si at 1.77 Å, 1 Se at 1.96 Å and 2 La at 2.64 to 2.79 Å, where Se had 1 Si at 2.29 Å and 3 La at 3.05 to 3.26 Å (of which 1 La is now 4.48 Å away), and lies 1.4 Å off the site, and one Se atom has moved 0.7 Å towards the defect's site.", "At a charge of +3 it or the atoms near it can rearrange, but the best such structure that was found misses being stable by 0.15 eV where it comes nearest: it has 1 Si at 1.74 Å, 1 Se at 1.95 Å and 2 La at 2.62 to 2.70 Å, where Se had 1 Si at 2.29 Å and 3 La at 3.05 to 3.26 Å (of which 1 La is now 4.85 Å away), and lies 1.6 Å off the site, and one Se atom has moved 1.3 Å towards the defect's site, and two Se have formed a bond of 2.48 Å.", "Much of the conduction-band bottom lies on La, whose 4f levels r²SCAN misplaces, so the defect's levels are less sure than usual.", "These further numbers aren't settled. A state at a charge of 0 isn't counted, since a carrier might trap itself more deeply. If it is counted, then by r²SCAN's own states, at +3, +2, +1, 0 and −1, the metastable (0/−1) lies 0.08 eV above the valence-band top. A carrier in a wide orbital is counted from its band edge there, and moves with it from r²SCAN to HSE06. The energy of a hole in a wide orbital depends on the cell. At its one k-point, the perfect crystal's highest filled level lies 0.11 eV below the valence-band top. At a charge of 0 the search for a trapped hole found one that is bound by 0.40 eV, but only 23% of it lies on its leading atom. The distortion that traps the hole costs 0.27 eV, so that its light would peak at 1.69 eV.", "At a charge of +2, where it isn't stable, the last carriers may be the band's own, which only so small a cell holds near the defect. Only the nearest neighbours are listed, so longer bonds may be left out.", "The remaining notes are on the crystal's structure and ground state.", "Its volume ends 8% larger than in the measured structure from which it began, which is beyond the usual error."]}, "run_times": {"this_property": ["Our DFT code, r²SCAN single point (24 atoms, 36 k-points): 45 s on 4 vCPUs (Intel Xeon).", "Our DFT code, HSE06 single point with band energies (24 atoms, 36 k-points, bands at 2 k-points): 6.8 min on 32 vCPUs (Intel Xeon).", "Our DFT code, r²SCAN single point with band energies (24 atoms, 45 k-points, bands at 4 k-points): 52 s on 4 vCPUs (Intel Xeon).", "Our DFT code, r²SCAN DFPT Γ-point phonons, permittivity and Born charges with their ground state (24 atoms, 45 k-points, further k-points of its own for the field's response): 3.1 min on 16 vCPUs (AMD EPYC).", "pydefect, finite-size charge corrections, 27 runs: 1 to 4 s each on 4 vCPUs (AMD EPYC), summing to 64 s.", "Its runs, timed or not, include those on the perfect crystal, and any on an element, but not those behind its hull of competing phases."]}}